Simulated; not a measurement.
{"formula": "HfZr4Rh", "space_group": "C2/m", "property": "electric field gradients and quadrupole couplings", "method": {"name": "r²SCAN", "program": "dft", "known_error": "In our tests on 74 crystals, 83 quadrupole couplings of various elements lay typically 10% from the measured ones, and within 25% four times in five, though small ones can be far off."}, "notes": ["The gradients are for atoms at rest. Vzz is the tensor's principal value of largest size. A coupling is the size of eQVzz/h, for the isotope's tabulated quadrupole moment Q (Stone, IAEA, INDC(NDS)-0833, 2021). A site's number counts its element's sites in the structure's order.", "Spin–orbit coupling is left out, which can move the gradients at and beside Hf. In our tests it moved some heavy elements' by next to nothing, and Bi's in Bi₂Se₃ by over half."], "caution": "Some of these results are doubtful; see the notes after them.", "structure": {"cell": {"a": 10.332, "b": 4.912, "c": 5.962, "beta": 123.72}, "sites": [["Hf", "2a", 0, 0, 0], ["Zr", "4i", 0.2984, 0, 0.6613], ["Zr", "4i", 0.3489, 0, 0.1874], ["Rh", "2c", 0, 0, 0.5]], "relaxed_in": "r²SCAN", "starting_structure": "a calculated one from the Alexandria database"}, "values": {"sites": {"Hf": {"Vzz_1e21_V_per_m2": -5.01, "asymmetry": 0.67, "Vzz_axis": "at 77° to its shortest bond (to Rh)", "isotope": "177Hf", "quadrupole_coupling_size_MHz": 408, "highest_NQR_line_MHz": 83.3}, "Zr1": {"Vzz_1e21_V_per_m2": -5.34, "asymmetry": 0.11, "isotope": "91Zr", "quadrupole_coupling_size_MHz": 22.7, "highest_NQR_line_MHz": 6.8}, "Zr2": {"Vzz_1e21_V_per_m2": 8.1, "asymmetry": 0.93, "isotope": "91Zr", "quadrupole_coupling_size_MHz": 34.5, "highest_NQR_line_MHz": 9.22}, "Rh": {"Vzz_1e21_V_per_m2": 6.76, "asymmetry": 0.06}}}, "ground_state": {"method": "r²SCAN", "program": "dft", "energy_above_hull_meV_per_atom": 68, "magnetic_order": "none"}, "notes_on_the_results": {"notes": ["At Zr1, Zr2 and Rh, a coarser mesh of k-points may change the gradient by up to a quarter, or by 0.04 × 10²¹ V/m² where it is small.", "Where the asymmetry is near 1, Vzz's sign and axis say little."]}, "run_times": {"this_property": ["r²SCAN single point with electric field gradients, 2 runs (6 atoms): 16 s (1,617 k-points) and 32 s (3,200 k-points) on 16 vCPUs (AMD EPYC)."]}}